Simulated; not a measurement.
{"formula": "SrHg2", "space_group": "P6/mmm", "property": "electric field gradients and quadrupole couplings", "method": {"name": "r²SCAN", "program": "dft", "known_error": "These runs use's own PAW data, which differ from the ground state's."}, "notes": ["The gradients are for atoms at rest. Vzz is the tensor's principal value of largest size. A coupling is the size of eQVzz/h, for the isotope's tabulated quadrupole moment Q (Stone, IAEA, INDC(NDS)-0833, 2021).", "Spin–orbit coupling is left out, which can move the gradients at and beside Hg. In our tests it moved some heavy elements' by next to nothing, and Bi's in Bi₂Se₃ by over half.", "We haven't compared a gradient at Hg with measurement, so the known error doesn't cover it."], "caution": "Some of these results are doubtful; see the notes after them.", "structure": {"cell": {"a": 5.035, "c": 3.911}, "sites": [["Sr", "1a", 0, 0, 0], ["Hg", "2d", "1/3", "2/3", 0.5]], "relaxed_in": "r²SCAN", "starting_structure": "a calculated one from the Materials Project"}, "values": {"sites": {"Sr": {"Vzz_1e21_V_per_m2": -0.24, "asymmetry": 0.0, "isotope": "87Sr", "quadrupole_coupling_size_MHz": 1.78, "highest_NQR_line_MHz": 0.297}, "Hg": {"Vzz_1e21_V_per_m2": 36.9, "asymmetry": 0.0, "Vzz_axis": "along c", "isotope": "201Hg", "quadrupole_coupling_size_MHz": 345, "highest_NQR_line_MHz": 173}}}, "ground_state": {"method": "r²SCAN", "program": "dft", "energy_above_hull_meV_per_atom": 0, "magnetic_order": "none"}, "notes_on_the_results": {"notes": ["At Sr, a coarser mesh of k-points may change the gradient by up to a quarter, or by 0.04 × 10²¹ V/m² where it is small."]}, "run_times": {"this_property": ["r²SCAN single point with electric field gradients (3 atoms, 14,036 k-points): 49 s on 4 vCPUs (Intel Xeon).", "r²SCAN single point with electric field gradients on a coarser k-mesh as a check (3 atoms, 5,376 k-points): 33 s on 4 vCPUs (Intel Xeon).", "Together these used 5.5 vCPU-minutes."]}}